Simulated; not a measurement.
{"formula": "YGa2", "space_group": "P6/mmm", "property": "relaxed structure and ground state", "method": {"name": "PBE+D3", "program": "dft", "in_general": "The crystal is relaxed with density functional theory in a plane-wave PAW code, using PBE+D3, with spin. That is PBE, a GGA functional, with the D3(BJ) correction for dispersion forces. DFT starts from a learned potential's guess (PET-MAD or PET-OMat) where that lies near the starting structure, and from the starting structure too where the guess goes far. A few collinear magnetic orders are tried wherever a moment survives, and the relaxation keeps the starting symmetry unless such an order lowers it. All this is at 0 K, for perfectly ordered crystals, without zero-point energy, spin–orbit coupling or a Hubbard U."}, "values": {"volume_Å3_per_atom": 20.31, "density_g_per_cm3": 6.22, "formation_energy_eV_per_atom": -0.713, "band_gap_eV": 0.0, "magnetic_order": "none"}, "structure": {"cell": {"a": 4.185, "c": 4.018}, "sites": [["Y", "1a", 0, 0, 0], ["Ga", "2d", "1/3", "2/3", 0.5]], "relaxed_in": "PBE+D3", "starting_structure": "a measured one from the Crystallography Open Database", "before_relaxation": {"space_group": "P6/mmm", "cell": {"a": 4.217, "c": 4.111}, "sites": [["Y", "1a", 0, 0, 0], ["Ga", "2d", "1/3", "2/3", 0.5]]}}, "measured": ["Measured at an unlisted temperature: a = 4.217 Å and c = 4.111 Å (Yatsenko et al., Journal of the Less-Common Metals 64, 185, 1979; COD 1523117). The relaxed volume is 3.7% smaller."], "notes_on_the_results": {"notes": ["Relaxed YGa₂: space group P6/mmm, 3 atoms in the primitive cell, 20.31 Å³ per atom, 6.22 g/cm³", "Neighbours: Y has 12 Ga at 3.14 Å. Ga has 3 Ga at 2.42 Å and 6 Y at 3.14 Å.", "Formation energy: −0.713 eV per atom, from hcp Y (space group P6_3/mmc) and α-Ga (space group Cmce).", "Magnetism: no moments. No lower state came from starting with parallel spins.", "Band gap (PBE+D3): none, so it is a metal. The density of states at the Fermi level, averaged over about 0.1 eV, is 0.41 per eV per atom."]}, "run_times": {"this_calculation": ["PBE+D3 single point, 4 runs (3 atoms): from 4 s (9×9×9 k-mesh, spin-polarised, light settings) to 6 s (6×6×6 k-mesh, spin-polarised) on 4 vCPUs, summing to 18 s.", "PBE+D3 relaxation, 2 runs (3 atoms): 6 s (9×9×9 k-mesh, 6 steps) and 13 s (4,352 k-points, 5 steps) on 4 vCPUs (Intel Xeon).", "PBE+D3 single point with band energies (3 atoms, 10×10×10 k-mesh, bands at 278 k-points): 6 s on 4 vCPUs (Intel Xeon).", "s-dftd3, D3 dispersion energies at several volumes (3 atoms): 1 s on 4 vCPUs (AMD EPYC).", "Together these used 2.9 vCPU-minutes."]}}